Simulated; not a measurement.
{"material": "amorphous In₄₄Ga₃₀Zr₂₆ oxide", "family": "amorphous oxide semiconductors", "design": {"base": "In", "second": "Zr", "second_percent": 26, "third": "Ga", "third_percent": 30, "fourth": null, "fourth_percent": 0}, "nominal_atomic_percent": {"Ga": 11.41, "In": 16.73, "O": 61.98, "Zr": 9.89}, "method": "One cell of this glass, which learned potentials quenched from the melt and DFT then relaxed. One cell's values scatter about the glass's. Springs kept the hot anions from pairing. So fast a quench leaves more disorder than a real glass has, and the composition may really crystallise or unmix. VASP then calculated the cells in r²SCAN+rVV10 at one k-point, without spin. A cell counts as relaxed if no force is over 0.15 eV/Å. A learned potential proposes how the ions follow a strain or a field, and directions in which it slides are pinned. That can leave one cell's modulus a fifth too high. The moduli are Voigt's averages, an upper bound. Neighbours are counted within 1.32 times the cation's usual distance to its three nearest anions, and their means are over the cations. The mean bond length averages each kind of bond's median. The formation energy is from the elements' crystals and molecules, whose runs had their own cutoff and k-meshes, with no correction. The electrons' responses are plain r²SCAN's. The spectrum is of independent electrons on a finer mesh, with the empty bands raised by HSE06's shift. Tauc's line is fitted where α is 30,000 to 200,000 per cm, and no gap is given where it ends well below the cells' lowest transitions. The index is at 633 nm, from ε∞ in a finite field, with that spectrum's dispersion.", "check_against_measurements": {"summary": "Against measurements on dense films and bulk glasses of oxides and oxynitrides, this method's mean error, and its root-mean-square error in a change, were: density 1% low and 5% (45 cases); Young's modulus 18% low and 21% (29 cases); index 1% high and 3% (34 cases); dielectric constant κ 3% low and 37% (76 cases); Tauc gap 13% low and 23% (31 cases, and 1 with no value). Over amorphous materials of all sorts, they were 1% high and 2% for 50 bond lengths, and 1% high and 13% for 53 coordination numbers. No formation energy or thermal conductivity was compared.", "properties": {"density": {"bar": "met", "least_change_taken_as_resolved": "12%"}, "Young's modulus": {"bar": "missed, with an error in a change of 21% (23% among films), against a bar of 11% and 64% for predicting no change", "least_change_taken_as_resolved": "26%"}, "refractive index": {"bar": "missed, with an error in a change of 4.1% among films, against a bar of 3.5% and 19% for predicting no change", "least_change_taken_as_resolved": "7%"}, "dielectric constant κ": {"bar": "missed, with an error in a change of 37% (45% among films), against a bar of 15% and 90% for predicting no change", "least_change_taken_as_resolved": "57%"}, "mean bond length": {"bar": "missed, with an error in a change of 2.7% among films, against a bar of 2% and 22% for predicting no change", "least_change_taken_as_resolved": "4%"}, "mean coordination number": {"bar": "missed, with an error in a change of 13% (15% among films), against a bar of 10% and 69% for predicting no change", "least_change_taken_as_resolved": "17%"}}}, "atoms_in_the_cell": {"Ga": 11, "In": 17, "O": 62, "Zr": 10}, "density_g_per_cm3": 6.135, "youngs_modulus_gpa": 132.648, "mean_coordination": 5.605, "mean_bond_length_angstrom": 2.087, "formation_energy_ev_per_atom": -2.386, "static_dielectric_constant": 17.619, "refractive_index": 2.077, "bulk_modulus_gpa": 124.644, "shear_modulus_gpa": 50.146, "electronic_dielectric_constant": 4.154, "hse06_gap_between_levels_at_gamma_ev": 3.463, "failures": [], "structure_from_the_learned_potential": {"cubic_cell_side_angstrom": 10.816, "positions_angstrom": {"Ga": [[8.963, 10.629, 8.922], [6.736, 1.552, 7.932], [7.761, 6.274, 4.183], [5.094, 7.751, 8.77], [6.885, 9.11, 3.438], [2.098, 3.256, 1.138], [0.723, 2.438, 6.109], [10.197, 6.621, 9.783], [3.548, 5.562, 9.724], [9.384, 1.201, 0.751], [3.334, 0.227, 0.866]], "In": [[7.365, 3.342, 5.383], [2.451, 1.385, 3.813], [2.296, 7.739, 6.858], [0.069, 9.334, 0.711], [10.244, 3.829, 3.447], [8.203, 7.651, 0.882], [3.998, 10.653, 6.839], [4.04, 3.296, 7.03], [2.187, 5.041, 4.861], [4.847, 2.655, 10.589], [2.761, 8.31, 10.462], [4.747, 4.214, 3.17], [6.873, 9.157, 6.92], [5.15, 7.252, 1.765], [6.193, 10.292, 10.625], [5.241, 6.604, 5.593], [6.579, 1.63, 2.538]], "O": [[4.23, 4.7, 5.509], [5.832, 2.703, 4.112], [5.743, 6.336, 7.758], [5.154, 0.875, 1.203], [8.768, 6.465, 8.32], [2.057, 9.968, 7.547], [2.744, 1.871, 10.755], [7.087, 5.358, 5.738], [8.307, 0.012, 10.605], [8.34, 2.441, 1.57], [9.609, 9.56, 4.857], [0.553, 5.949, 3.626], [2.996, 5.333, 2.967], [0.092, 0.755, 5.749], [0.433, 8.041, 2.254], [6.765, 6.131, 0.876], [6.546, 8.876, 9.068], [3.033, 7.741, 1.802], [8.812, 2.315, 4.442], [9.417, 5.883, 0.544], [1.197, 8.709, 5.014], [1.662, 10.228, 10.618], [7.555, 0.013, 3.463], [5.003, 8.871, 3.323], [1.624, 5.716, 6.696], [0.18, 7.746, 7.4], [4.659, 8.674, 7.125], [6.094, 0.304, 6.741], [5.882, 3.611, 1.337], [0.122, 4.051, 5.441], [4.125, 9.855, 10.454], [10.029, 10.775, 1.962], [6.618, 8.893, 1.384], [10.59, 1.93, 10.39], [3.381, 10.641, 4.868], [4.328, 4.065, 9.04], [0.707, 2.417, 7.962], [3.365, 7.354, 5.069], [6.832, 8.077, 5.142], [5.843, 6.092, 3.47], [2.472, 2.729, 5.501], [10.755, 10.615, 8.612], [5.907, 1.289, 9.507], [8.546, 1.553, 8.251], [9.512, 8.406, 10.277], [0.439, 1.905, 3.425], [10.761, 4.994, 8.93], [8.405, 4.82, 3.073], [3.365, 1.498, 7.943], [8.94, 4.05, 7.156], [8.372, 7.781, 3.052], [4.606, 6.975, 10.497], [6.245, 3.172, 7.19], [3.291, 2.7, 2.445], [7.978, 4.026, 9.738], [2.505, 10.556, 2.412], [8.787, 9.657, 7.39], [1.038, 7.149, 10.678], [3.115, 7.098, 8.673], [0.593, 4.139, 1.676], [9.399, 6.531, 5.284], [2.677, 4.883, 0.353]], "Zr": [[10.388, 5.718, 6.904], [1.629, 0.832, 8.988], [9.682, 0.579, 3.965], [10.776, 9.685, 6.698], [10.387, 7.814, 4.046], [3.059, 8.952, 3.713], [9.804, 3.172, 8.929], [1.464, 6.145, 1.766], [7.366, 5.135, 8.022], [7.88, 4.518, 1.009]]}}, "structure_relaxed_by_dft": {"cubic_cell_side_angstrom": 10.776, "positions_angstrom": {"Ga": [[8.959, 10.335, 9.071], [6.777, 1.491, 7.892], [7.696, 6.289, 4.176], [5.159, 7.728, 8.752], [6.813, 9.104, 3.382], [2.038, 3.237, 1.043], [0.715, 2.389, 6.049], [10.225, 6.788, 9.543], [3.582, 5.536, 9.659], [9.412, 1.23, 0.78], [3.326, 0.237, 0.82]], "In": [[7.311, 3.345, 5.349], [2.466, 1.382, 3.76], [2.249, 7.689, 6.874], [0.175, 9.289, 0.822], [10.17, 3.804, 3.408], [8.153, 7.701, 0.776], [3.988, 10.561, 6.763], [4.047, 3.249, 6.988], [2.145, 4.986, 4.834], [4.869, 2.659, 10.557], [2.773, 8.303, 10.361], [4.711, 4.209, 3.139], [6.885, 9.105, 6.852], [5.138, 7.216, 1.741], [6.164, 10.3, 10.594], [5.176, 6.59, 5.584], [6.607, 1.687, 2.504]], "O": [[4.195, 4.686, 5.486], [5.777, 2.692, 4.091], [5.675, 6.256, 7.745], [5.14, 0.892, 1.213], [8.642, 6.439, 8.275], [2.078, 9.864, 7.56], [2.764, 1.882, 10.653], [7.034, 5.351, 5.732], [8.222, 0.104, 10.671], [8.414, 2.513, 1.617], [9.511, 9.509, 4.873], [0.443, 5.9, 3.531], [2.953, 5.346, 2.954], [0.069, 0.687, 5.775], [0.75, 8.174, 2.466], [6.756, 6.133, 0.85], [6.616, 8.855, 9.067], [3.073, 7.683, 1.699], [8.76, 2.31, 4.437], [9.404, 6.017, 0.435], [1.054, 8.538, 5.217], [1.683, 10.218, 10.58], [7.518, 0.037, 3.437], [4.913, 8.85, 3.293], [1.58, 5.705, 6.643], [0.152, 7.621, 7.736], [4.727, 8.603, 7.087], [6.092, 0.275, 6.667], [5.916, 3.622, 1.332], [0.108, 4.023, 5.414], [4.136, 9.843, 10.336], [10.025, 10.735, 2.0], [6.565, 8.878, 1.377], [10.643, 1.944, 10.388], [3.234, 10.524, 4.842], [4.355, 4.029, 8.997], [0.718, 2.411, 7.91], [3.311, 7.352, 5.043], [6.804, 8.035, 5.056], [5.795, 6.071, 3.453], [2.476, 2.706, 5.455], [10.725, 10.578, 8.595], [5.866, 1.285, 9.438], [8.562, 1.429, 8.293], [9.49, 8.605, 10.208], [0.431, 1.897, 3.491], [10.676, 4.956, 8.891], [8.35, 4.843, 3.067], [3.354, 1.454, 7.853], [8.883, 3.983, 7.122], [8.379, 7.779, 2.982], [4.647, 6.942, 10.422], [6.232, 3.122, 7.164], [3.251, 2.729, 2.382], [7.953, 3.972, 9.717], [2.498, 10.533, 2.369], [8.766, 9.531, 7.42], [0.977, 7.274, 10.704], [3.088, 7.054, 8.645], [0.543, 4.125, 1.622], [9.351, 6.532, 5.323], [2.62, 4.903, 0.306]], "Zr": [[10.319, 5.628, 6.901], [1.643, 0.825, 8.937], [9.617, 0.56, 3.985], [10.703, 9.607, 6.73], [10.288, 7.774, 4.036], [2.953, 8.854, 3.629], [9.764, 3.087, 8.888], [1.449, 6.126, 1.731], [7.294, 5.068, 8.009], [7.927, 4.567, 0.974]]}}, "run_times": ["melt and quench on the learned potential PET-MAD-S 1.6 (with VASP's single points, to correct its pressure), 6 runs (97 to 100 atoms): 2,510 to 8,035 s each on 16 vCPUs (AMD EPYC, Intel Xeon).", "r²SCAN+rVV10 relaxation in VASP, 6 runs (97 to 100 atoms): 818 to 6,525 s each on 16 vCPUs (AMD EPYC, Intel Xeon).", "r²SCAN response to a field in VASP, 4 runs (100 atoms): 1,293 to 2,682 s each on 16 vCPUs (AMD EPYC, Intel Xeon).", "r²SCAN+rVV10 force constants in VASP, 4 runs (100 atoms): 1,305 to 3,976 s each on 16 vCPUs (AMD EPYC, Intel Xeon).", "r²SCAN+rVV10 elastic constants in VASP, 6 runs (97 to 100 atoms): 2,246 to 4,847 s each on 16 vCPUs (AMD EPYC, Intel Xeon).", "HSE06 levels in VASP, 4 runs (100 atoms): 245 to 439 s each on 16 vCPUs (AMD EPYC, Intel Xeon).", "r²SCAN optical spectrum in VASP, 4 runs (100 atoms): 1,304 to 2,381 s each on 16 vCPUs (AMD EPYC, Intel Xeon)."]}